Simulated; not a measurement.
{"formula": "Ra2GeF8", "space_group": "C2/m", "property": "relaxed structure and formation energy", "method": {"name": "r²SCAN", "program": "dft", "known_error": "On oxides and halides in our tests, it missed measured formation enthalpies by 0.07 eV per atom and volumes by 1% on average."}, "notes": ["A learned potential took the relaxation's first steps, and DFT finished it. No distortion of lower symmetry was looked for, except any that an order of spins or orbitals brings, so the crystal may be unstable against one.", "The values with spin–orbit coupling rest on a further run, with no atom moved. All the others leave it out.", "The hull is built from a list of measured and predicted phases of these elements, in the same method. Most of those were relaxed by a learned potential and then loosely by DFT, which in a few left the potential's cell as it was.", "A label such as F1 counts that element's sites, in the structure's order.", "The formation energy is relative to bcc Ra, diamond Ge and F₂ molecules.", "Our list of phases has no other structure of this formula, so none was compared.", "Nearly all the compounds of Ra from which the hull is built are copies of like elements' compounds, so a missing competing phase is likelier than usual.", "Radium has no stable isotope, so this crystal is radioactive.", "The gap of a halide in r²SCAN is typically 25 to 35% too narrow, by our tests."], "structure": {"cell": {"a": 6.335, "b": 15.464, "c": 4.743, "beta": 129.53}, "sites": [["Ra", "4g", 0, 0.3408, 0], ["Ge", "2a", 0, 0, 0], ["F", "4h", 0, 0.2428, 0.5], ["F", "4i", 0.2174, 0, 0.8768], ["F", "8j", 0.2114, 0.0844, 0.3225]], "relaxed_in": "r²SCAN", "before_relaxation": {"source": "a guess, made by putting other elements into another crystal's structure, with its cell estimated from like compounds, by learned potentials and a fit to DFT's volumes", "space_group": "C2/m", "cell": {"a": 6.396, "b": 15.272, "c": 4.835, "beta": 129.9}, "sites": [["Ra", "4g", 0, 0.3383, 0], ["Ge", "2a", 0, 0, 0], ["F", "4h", 0, 0.2433, 0.5], ["F", "4i", 0.2313, 0, 0.9054], ["F", "8j", 0.2012, 0.0856, 0.3237]]}}, "values": {"formation_energy_eV_per_atom": -3.532, "energy_above_hull_meV_per_atom": 15, "cohesive_energy_eV_per_atom": 4.79, "band_gap_eV": 6.64, "gap_is_direct": true, "least_direct_gap_eV": 6.64, "density_g_per_cm3": 6.27, "volume_Å3_per_atom": 16.29, "magnetic_order": "none", "formation_energy_with_spin_orbit_eV_per_atom": -3.53, "band_gap_with_spin_orbit_eV": 6.59, "least_direct_gap_with_spin_orbit_eV": 6.63, "dimensions_of_bonding": 3, "is_polar": false, "nearest_neighbours_Å": {"Ge–F": 1.8, "Ra–F": 2.74}, "neighbours": {"Ra": "10 F (8 at 2.74 to 2.88 and 2 at 3.25 Å) [2 more F at 3.90 Å]", "Ge": "6 F (4 at 1.80 and 2 at 1.81 Å) [GeF₆ octahedron, angles 87 to 93°]", "F1": "4 Ra (2 at 2.79 and 2 at 2.81 Å)", "F2": "1 Ge at 1.81 Å and 2 Ra at 2.88 Å", "F3": "1 Ge at 1.80 Å and 2 Ra at 2.74 and 3.25 Å"}, "lowest_mixture_of_other_formulas": [{"formula": "RaGeF6", "space_group": "R-3", "share_of_atoms": 0.727, "formation_energy_eV_per_atom": -3.351, "structure_is_by_analogy": true}, {"formula": "RaF2", "space_group": "Fm-3m", "share_of_atoms": 0.273, "formation_energy_eV_per_atom": -4.072}], "energy_above_that_mixture_meV_per_atom": 15}, "notes_on_the_results": {"notes": ["Through its 10 F, Ra shares faces with 2 Ra, edges with 5 Ra and 2 Ge, and corners with 2 Ra and 2 Ge. Through its 6 F, Ge shares edges with 4 Ra, and corners with 4 Ra.", "The relaxed crystal is itself among the listed phases, one built by analogy with a form of Ba₂GeF₈.", "No moments survive from a start with parallel spins.", "The band gap is direct, at Γ. The valence bands are as high at the zone-boundary point k = (0, 1, 0), to within 0.01 eV. Here k is in the reciprocal axes of the conventional cell."]}, "run_times": {"relaxation_and_ground_state": ["The learned potential PET-MAD, first guess at the structure, which DFT may not use (11 atoms): 13 s on 4 vCPUs (Intel Xeon).", "r²SCAN single point, 3 runs (11 atoms): from 13 s (36 k-points) to 61 s (63 k-points, spin-polarised) on 4 vCPUs (Intel Xeon), summing to 2.0 min.", "r²SCAN relaxation (11 atoms, 63 k-points, 8 steps): 38 s on 4 vCPUs (AMD EPYC).", "r²SCAN single point with band energies (11 atoms, 60 k-points, bands at 135 k-points): 21 s on 16 vCPUs (Intel Xeon).", "r²SCAN single point with band energies (11 atoms, 60 k-points, bands at 40 k-points): 31 s on 4 vCPUs (Intel Xeon).", "r²SCAN+SOC single point with band energies (11 atoms, 36 k-points, bands at 11 k-points): 30 s on 16 vCPUs (Intel Xeon).", "Together these used 27 vCPU-minutes."]}}